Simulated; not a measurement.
{"formula": "Ba(OH)2·H2O", "space_group": "Pmc2_1", "property": "surface energy and band edges", "of": {"face": "(1 2 0)", "termination": "H, with H at 0.15 Å and Ba at 0.60 Å beneath it as cut"}, "method": {"name": "r²SCAN+rVV10 on a slab, with HSE06 for the band edges that are marked so", "program": "dft", "known_error": "In our tests on ten faces, ionisation energies were on average 0.4 eV off in HSE06 and 0.8 in r²SCAN, and up to 1.1 and 1.7 too low (MgO), and seven faces' affinities 0.3 and 0.4 eV off on average, and up to 0.9 and 1.2; the surface energy is untested."}, "notes": ["The band edges are the crystal's own, and leave out the face's states in the gap.", "Layers, chains or molecules can stay where the learned potential left them, with forces under the limit, so the outer atoms' moves are unsure.", "The cut breaks 11.8 Ba–O (2.78 to 2.86 Å) bonds per nm², besides 5.9 H···O (1.63 to 2.23 Å) hydrogen bonds, for the two new faces together.", "The slab is bare and stoichiometric. A learned potential (PET-OMat) chose its cut and starting positions, from which r²SCAN+rVV10 relaxed it, with its middle held. A reconstruction may have been missed.", "The remaining notes are on the crystal's structure and ground state.", "The gap in r²SCAN+rVV10 is typically 20 to 30% too narrow, by our tests."], "caution": "Some of these results are doubtful; see the notes after them.", "structure": {"cell": {"a": 3.914, "b": 6.259, "c": 6.77}, "sites": [["Ba", "2a", 0, 0.1503, 0], ["O", "2a", 0, 0.2925, 0.3934], ["O", "2b", 0.5, 0.0613, 0.7176], ["O", "2b", 0.5, 0.4717, 0.0336], ["H", "2b", 0.5, 0.1916, 0.6407], ["H", "2b", 0.5, 0.4843, 0.1759], ["H", "4c", 0.2004, 0.3732, 0.448]], "relaxed_in": "r²SCAN+rVV10", "starting_structure": "a calculated one from the Materials Project", "slab": {"atoms": 128, "thickness_A": 19.6, "surface_cell": {"a": 6.77, "b": 10.02, "gamma": 90.0}}}, "values": {"surface_energy_J_per_m2": 0.55, "ionisation_energy_eV": 5.19, "electron_affinity_eV": 0.28, "ionisation_energy_hse06_eV": 5.96, "electron_affinity_hse06_eV": -0.2, "gap_at_face_eV": 4.48, "empty_surface_states_below_conduction_bottom_eV": 0.42, "tensile_surface_stress_averaged_over_directions_N_per_m": 0.6, "outer_atoms_move_out_from_slab_middle_A": {"H": 0.12}}, "ground_state": {"method": "r²SCAN+rVV10", "program": "dft", "energy_above_hull_meV_per_atom": 0, "magnetic_order": "none"}, "notes_on_the_results": {"notes": ["The lowest of the face's empty states lies only 0.71 eV under the vacuum level, and so may reach well outside the face.", "Another cut of this face gives 0.55 J/m²."]}, "run_times": {"this_property": ["The learned potential PET-OMat, first guess at the structure, which DFT may not use (16 atoms): 13 s on 4 vCPUs (AMD EPYC).", "The learned potential PET-OMat, screening and relaxations of candidate slabs, 5 runs (at most 128 atoms): from 2.9 min (1 face) to 12 min (13 faces) on 16 vCPUs (AMD EPYC), summing to 27 min.", "r²SCAN+rVV10 relaxation in a fixed cell, 10 runs (cell with vacuum): from 15 s (32 atoms, 15 k-points, 6 steps) to 59 s (80 atoms, 6 k-points, 12 steps) on 16 vCPUs (AMD EPYC), summing to 6.7 min.", "r²SCAN+rVV10 single point, 7 runs: from 10 s (16 atoms, 72 k-points) to 25 s (32 atoms, 18 k-points, cell with vacuum) on 4 vCPUs (AMD EPYC), summing to 98 s.", "r²SCAN+rVV10 single point, 19 runs: from 10 s (64 atoms, 4 k-points, cell with vacuum) to 1.9 min (80 atoms, 84 k-points, cell with vacuum) on 16 vCPUs, summing to 9.7 min.", "r²SCAN+rVV10 single point with band energies, 5 runs (cell with vacuum): from 30 s (48 atoms, 18 k-points, bands at 26 k-points) to 99 s (128 atoms, 6 k-points, bands at 14 k-points) on 16 vCPUs (AMD EPYC), summing to 5.3 min.", "r²SCAN+rVV10 single point with band energies, 2 runs (16 atoms, bands at 1 k-point): 9 s (45 k-points) and 9 s (54 k-points) on 4 vCPUs (AMD EPYC).", "HSE06 single point with band energies (16 atoms, 45 k-points, bands at 3 k-points): 18 s on 16 vCPUs (AMD EPYC).", "HSE06 single point, 5 runs (cell with vacuum): from 25 s (32 atoms, 8 k-points) to 60 s (80 atoms, 4 k-points) on 16 vCPUs (AMD EPYC), summing to 3.7 min.", "Together these used 14 vCPU-hours.", "These runs were for 7 cuts of its faces together."]}}